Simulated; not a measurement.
{"material": "amorphous Si₆₄Al₃₆ oxide", "family": "silicate glasses and oxynitrides", "design": {"base": "Si", "second": "Al", "second_percent": 36, "third": null, "third_percent": 0, "fourth": null, "fourth_percent": 0, "nitrogen": 0}, "nominal_atomic_percent": {"Al": 12.77, "O": 64.54, "Si": 22.7}, "method": "The learned potential PET-MAD-S 1.6 cooled 6 melts of about 100 atoms (starting temperature 4000 to 4400 K) at 88 to 96 K/ps, with its pressure corrected to DFT's, to 45% of their starting temperature, and then to 300 K in a few ps. r²SCAN+rVV10 then relaxed each glass's atoms and volume at 0 K. Springs kept the hot anions from pairing. So fast a quench leaves more disorder than a real glass has, and the composition may really crystallise or unmix. VASP then calculated the cells in r²SCAN+rVV10 at one k-point, without spin. A cell counts as relaxed if no force is over 0.15 eV/Å. A learned potential proposes how the ions follow a strain or a field, and directions in which it slides are pinned. That can leave one cell's modulus a fifth too high. The moduli are Voigt's averages, an upper bound. Neighbours are counted within 1.32 times the cation's usual distance to its three nearest anions, and their means are over the cations. The mean bond length averages each kind of bond's median. The formation energy is from the elements' crystals and molecules, whose runs had their own cutoff and k-meshes, with no correction. The electrons' responses are plain r²SCAN's. The spectrum is of independent electrons on a finer mesh, with the empty bands raised by HSE06's shift. Tauc's line is fitted where α is 30,000 to 200,000 per cm, and no gap is given where it ends well below the cells' lowest transitions. The index is at 633 nm, from ε∞ in a finite field, with that spectrum's dispersion.", "check_against_measurements": {"summary": "Against measurements on dense films and bulk glasses of oxides and oxynitrides, this method's mean error, and its root-mean-square error in a change, were: density 1% low and 5% (45 cases); Young's modulus 18% low and 21% (29 cases); index 1% high and 3% (34 cases); dielectric constant κ 3% low and 37% (76 cases); Tauc gap 13% low and 23% (31 cases, and 1 with no value). Over amorphous materials of all sorts, they were 1% high and 2% for 50 bond lengths, and 1% high and 13% for 53 coordination numbers. No formation energy or thermal conductivity was compared.", "properties": {"density": {"bar": "met", "least_change_taken_as_resolved": "12%"}, "Young's modulus": {"bar": "missed, with an error in a change of 21% (23% among films), against a bar of 11% and 64% for predicting no change", "least_change_taken_as_resolved": "26%"}, "refractive index": {"bar": "missed, with an error in a change of 4.1% among films, against a bar of 3.5% and 19% for predicting no change", "least_change_taken_as_resolved": "7%"}, "dielectric constant κ": {"bar": "missed, with an error in a change of 37% (45% among films), against a bar of 15% and 90% for predicting no change", "least_change_taken_as_resolved": "57%"}, "Tauc gap": {"bar": "missed, with an error in a change of 23%, against a bar of 9% and 39% for predicting no change", "least_change_taken_as_resolved": "26%"}, "mean bond length": {"bar": "missed, with an error in a change of 2.7% among films, against a bar of 2% and 22% for predicting no change", "least_change_taken_as_resolved": "4%"}, "mean coordination number": {"bar": "missed, with an error in a change of 13% (15% among films), against a bar of 10% and 69% for predicting no change", "least_change_taken_as_resolved": "17%"}}}, "density_g_per_cm3": {"mean": 2.393, "standard_error": 0.029, "cells": 6}, "youngs_modulus_gpa": {"mean": 79.602, "standard_error": 2.947, "cells": 6}, "refractive_index": {"mean": 1.515, "standard_error": 0.006, "cells": 4}, "static_dielectric_constant": {"mean": 4.95, "standard_error": 0.076, "cells": 4}, "tauc_gap_ev": {"mean": 6.504, "standard_error": 0.085, "cells": 4}, "mean_coordination": {"mean": 4.047, "standard_error": 0.027, "cells": 6}, "mean_bond_length_angstrom": {"mean": 1.673, "standard_error": 0.004, "cells": 6}, "formation_energy_ev_per_atom": {"mean": -3.0, "standard_error": 0.009, "cells": 6}, "reuss_lower_bound_on_youngs_modulus_gpa": 70.402, "neighbours": {"Al": {"O": {"number": 4.105, "median_distance_angstrom": 1.769}}, "O": {"Al": {"number": 0.808, "median_distance_angstrom": 1.769}, "Si": {"number": 1.415, "median_distance_angstrom": 1.619}}, "Si": {"O": {"number": 4.015, "median_distance_angstrom": 1.619}}}, "spectrum": {"note": "Near and below the gap it includes the defect states that so fast a quench leaves.", "photon_energy_ev": [5.5, 6.0, 6.5, 7.0, 7.5, 8.0, 8.5, 9.0, 9.5], "epsilon_2": [0.001, 0.005, 0.023, 0.059, 0.131, 0.28, 0.421, 0.606, 0.812]}, "notes_on_the_results": {"remarks": ["HSE06's highest filled and lowest empty levels at Γ, which may be a defect's, lie 5.89, 6.00, 6.12, 5.26 eV apart in the cells. It puts the six levels on each side of the gap 1.14 eV further apart, on average, than r²SCAN does.", "Tauc's line is fitted to the cells' mean r²SCAN spectrum of independent electrons, raised by that much, where α is 30,000 to 200,000 cm⁻¹. α first reaches 10,000 cm⁻¹ at 6.90 eV and 100,000 cm⁻¹ at 8.45 eV.", "The cells' own indices are 1.516, 1.507, 1.506, 1.530, and those cells' mean density is 2.411 g/cm³."]}, "run_times": ["melt and quench on the learned potential PET-MAD-S 1.6 (with VASP's single points, to correct its pressure), 4 runs (96 to 104 atoms): 6,552 to 7,646 s each on 4 vCPUs (AMD EPYC).", "r²SCAN+rVV10 relaxation in VASP, 6 runs (96 to 104 atoms): 175 to 389 s each on 16 vCPUs (AMD EPYC, Intel Xeon).", "r²SCAN response to a field in VASP, 4 runs (96 to 104 atoms): 804 to 1,397 s each on 16 vCPUs (AMD EPYC, Intel Xeon).", "r²SCAN response to a field in VASP (again, by damped steps, as the Born charges had missed their sum rule), 3 runs (96 to 104 atoms): 1,145 to 2,626 s each on 16 vCPUs (AMD EPYC).", "r²SCAN+rVV10 force constants in VASP, 4 runs (96 to 104 atoms): 423 to 732 s each on 16 vCPUs (AMD EPYC, Intel Xeon).", "r²SCAN+rVV10 elastic constants in VASP, 6 runs (96 to 104 atoms): 600 to 1,135 s each on 16 vCPUs (AMD EPYC, Intel Xeon).", "HSE06 levels in VASP, 4 runs (96 to 104 atoms): 95 to 136 s each on 16 vCPUs (AMD EPYC).", "r²SCAN optical spectrum in VASP, 4 runs (96 to 104 atoms): 308 to 836 s each on 16 vCPUs (AMD EPYC).", "melt and quench on the learned potential PET-MAD-S 1.6, 2 runs (99 atoms): 3,842 to 4,016 s each on 4 vCPUs (AMD EPYC, Intel Xeon)."]}